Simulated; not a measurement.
{"formula": "Fe(SO4)F", "space_group": "C2/c", "property": "magnetic ground state among collinear orders", "method": {"name": "r²SCAN+U (U = 2.5 eV on Fe)", "program": "dft", "known_error": "On oxides and halides with a U in our tests, it told rightly whether a magnet has a net moment or is an antiferromagnet in 158 of 184, missed measured ordered moments by 0.3 μB on average, and gave an order to 10 of 11 that really have none."}, "notes": ["The moments are spins alone, and a site's is that within a sphere whose radius is about 0.4 of its atom's shortest bond.", "A label such as O1 counts that element's sites, in the structure's order.", "In our tests on oxides, the gap in r²SCAN with a U missed measured ones by 0.5 eV on average, and was about as often too wide as too narrow."], "caution": "Some of these results are doubtful; see the notes after them.", "structure": {"cell": {"a": 7.345, "b": 7.091, "c": 7.334, "beta": 119.65}, "sites": [["Fe", "4c", 0.25, 0.25, 0], ["S", "4e", 0, 0.1352, 0.25], ["O", "8f", 0.0976, 0.2592, 0.162], ["O", "8f", 0.1615, 0.0174, 0.4187], ["F", "4e", 0, 0.6665, 0.25]], "relaxed_in": "r²SCAN+U (U = 2.5 eV on Fe)", "starting_structure": "a calculated one from the Materials Project"}, "values": {"magnetic_order": "antiferromagnetic", "kind_of_order_is_decided_in_this_method": true, "net_moment_μB_per_formula_unit": 0.0, "site_moments_μB": {"Fe": [4.04, -4.04], "O1": [0.05, -0.05], "O2": [0.06, -0.06]}, "list_of_orders": [{"order": "the ground state's order (spins opposed in all of the Fe–Fe pairs at 3.70 Å, all at 6.35 Å and none at 7.09 Å)", "energy_meV_per_magnetic_atom": -61}, {"order": "spins opposed in all of the Fe–Fe pairs at 3.70 Å, all at 6.35 Å and all at 7.09 Å", "energy_meV_per_magnetic_atom": -60}, {"order": "spins opposed in all of the Fe–Fe pairs at 3.70 Å, none at 6.35 Å and none at 7.09 Å", "energy_meV_per_magnetic_atom": -49}, {"order": "spins opposed in all of the Fe–Fe pairs at 3.70 Å, none at 6.35 Å and all at 7.09 Å", "energy_meV_per_magnetic_atom": -49}, {"order": "parallel spins", "energy_meV_per_magnetic_atom": 0}]}, "measured": ["The measured magnetic order is antiferromagnetic, in a pattern similar to A type, at 2 K, by neutron diffraction, on a powder (Melot et al., Chemistry of Materials, 2011).", "The measured ordered moment of its Fe atoms is 4.32 μB, at 2 K, by neutron diffraction (quoted by Guo et al., arXiv:2207.07592, 2022).", "A real order can be non-collinear, or repeat over a longer distance than any of the few arrangements that are calculated.", "An ordered moment that is measured by neutrons includes the orbital part, and in an antiferromagnet is lowered by zero-point fluctuations of the spins, while a calculated one is the spin within a sphere."], "ground_state": {"method": "r²SCAN+U", "program": "dft", "energy_above_hull_meV_per_atom": 0}, "notes_on_the_results": {"notes": ["By their coarse meshes of k-points, the list's energies can be several meV off.", "Spins are opposed in all of the Fe–Fe pairs at 3.69 Å and in half at 5.10 Å. The spins form alternating (100) layers, 3.2 Å apart. The pairs that F bridges at over 140° are Fe–F–Fe at 3.69 Å (144°), all opposed.", "This is the lowest state found from 12 collinear starts. The list's distances and energies, per Fe, are from rougher runs with fewer k-points, on the structure relaxed from parallel spins. With the two compared states relaxed and with the full k-points, this state lies 62 meV per Fe below parallel spins. The list leaves out further states, from −36 up."]}}